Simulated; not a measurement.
{"formula": "Hf", "space_group": "P6_3/mmc", "property": "sound speeds, the Debye temperature, and rough estimates of the thermal conductivity", "method": {"name": "Christoffel's equation for sound, starting from the crystal as relaxed in MS2", "program": "VASP 6.6.1", "run_in": "MS2", "by_quantity": ["Debye temperature, longitudinal speed of sound, transverse speed of sound: MS2, from the elastic constants"], "in_general": "The elastic constants, from strained cells in the ground state's own method, give the speeds and the Debye temperature. Cahill's model gives the conductivity of a glass, and Slack's formula a rough one for the crystal, with no scattering calculated and the anharmonicity guessed from Poisson's ratio. In our test on 51 measured crystals, with r²SCAN's elastic constants, Slack's was typically off by a factor of 2.6, either way. The ground state's own program gives the stresses. Our own scripts fit the elastic constants to them, and apply the published formulas."}, "values": {"longitudinal_sound_speed_of_a_polycrystal_in_km/s": 3.78, "shear_sound_speed_of_a_polycrystal_in_km/s": 2.1, "Debye_mean_of_the_sound_speeds_in_km/s": 2.34, "highest_sound_speed_in_any_direction_in_km/s": 3.92, "lowest_sound_speed_in_any_direction_in_km/s": 2.04, "acoustic_impedance_of_a_polycrystal_in_MRayl": 52.0, "Debye_temperature_from_the_elastic_constants_in_K": 250, "least_lattice_thermal_conductivity_at_300_K_by_Cahill's_model_in_W/(m_K)": 0.55, "lattice_thermal_conductivity_at_300_K_by_Slack's_formula_in_W/(m_K)": null}, "structure": {"cell": {"a": 3.159, "c": 4.987}, "sites": [["Hf", "2c", "1/3", "2/3", 0.25]], "relaxed_in": "MS2", "starting_structure": "a measured one from the Crystallography Open Database"}, "notes_on_the_results": {"notes": ["Sound, from the elastic constants by VASP's MS2: in a polycrystal 3.78 km/s lengthwise and 2.10 in shear, from a bulk modulus of 116 GPa, a shear modulus of 60.6 GPa and a density of 13.75 g/cm³. Its acoustic impedance is 52.0 MRayl.", "The three waves' speeds in km/s are 3.77, 2.12 and 2.04 along a; 3.92, 2.04 and 2.04 along c. Over all directions they range from 2.04 to 3.92.", "Debye temperature: 250 K, from a mean speed of 2.34 km/s, which is over the single crystal's directions and weights the slowest waves most.", "Cahill's model gives 0.55 W/(m K) at 300 K for the conductivity that its lattice would have as a glass, which is roughly the least that it could have.", "In MS2 it is a metal, whose electrons carry and scatter heat, so Slack's estimate is left out."]}, "run_times": {"this_calculation": ["The learned potential PET-OMat, finite-difference Hessian to precondition DFT's relaxation, 4 runs (2 atoms): 1 to 11 s each on 4 vCPUs (AMD EPYC), summing to 23 s.", "VASP, MS2 relaxation in a fixed cell for the elastic constants, 2 runs (2 atoms, 11,492 k-points, 1 step): 65 to 66 s each on 16 vCPUs (AMD EPYC).", "VASP, MS2 relaxation in a fixed cell for the elastic constants, 2 runs (2 atoms, 11,492 k-points, 3 steps): 8.8 to 19 min each on 32 vCPUs (AMD EPYC).", "Together these used 16 vCPU-hours."]}}